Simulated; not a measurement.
{"formula": "K5Mo4O14F", "space_group": "C2/c", "property": "effective masses", "method": {"name": "r²SCAN without spin–orbit coupling or phonons, as the bare bands' conductivity masses, averaged over each edge's carriers at 300 K", "program": "The DFT code and BoltzTraP2 26.3.1"}, "notes": ["A carrier's mass is the harmonic mean over directions.", "The distance to the next band is the least at one k-point, among the states within 0.1 eV of the edge.", "A density-of-states mass gives the effective density of states at 300 K, and can lie under the conductivity mass where a band isn't parabolic.", "Values are capped at 50 mₑ. A heavier mass is only rough, and the interpolation's noise can make it far too light.", "Coordinates of k are in the reciprocal axes of the conventional cell.", "The remaining notes are on the crystal's structure and ground state.", "In a wide-gap oxide of Ti, V, Nb, Ta, Mo or W, the gap in r²SCAN is typically 0 to 15% below the measured edge of absorption, by our tests."], "caution": "Some of these results are doubtful; see the notes after them.", "values": {"electron_mass_mₑ": 12, "electron_masses_by_direction_mₑ": {"at 2° from the normal to the ab plane": 9.1, "along b": 12, "at 2° from a": 18}, "electron_density_of_states_mass_mₑ": 7.2, "effective_density_of_conduction_states_at_300_K_per_cm3": 4.8e+20, "conduction_bottom_at": "zone-boundary point k = (1, 0, 0)", "distance_to_the_next_conduction_band_eV": 0.0, "hole_mass_mₑ": 18, "hole_masses_by_direction_mₑ": {"along b": 13, "at 12° from c": 14, "at 12° from the normal to the bc plane": "over 50"}, "hole_density_of_states_mass_mₑ": 11, "effective_density_of_valence_states_at_300_K_per_cm3": 9.2e+20, "valence_top_at": "Γ", "distance_to_the_next_valence_band_eV": 0.0}, "structure": {"cell": {"a": 17.863, "b": 10.612, "c": 8.487, "beta": 97.93}, "sites": [["K", "4e", 0, 0.0645, 0.25], ["K", "8f", 0.1128, 0.4343, 0.2739], ["K", "8f", 0.2193, 0.1213, 0.1398], ["Mo", "8f", 0.0505, 0.2483, 0.928], ["Mo", "8f", 0.1474, 0.2152, 0.591], ["O", "8f", -0.0015, 0.3176, 0.4308], ["O", "8f", 0.0605, 0.1823, 0.6883], ["O", "8f", 0.0746, 0.0996, 0.0043], ["O", "8f", 0.1373, 0.3278, 0.9456], ["O", "8f", 0.1387, 0.1659, 0.3936], ["O", "8f", 0.168, 0.3757, 0.5966], ["O", "8f", 0.2233, 0.1373, 0.7014], ["F", "4e", 0, 0.6115, 0.25]], "relaxed_in": "r²SCAN", "starting_structure": "a measured one from the Crystallography Open Database"}, "ground_state": {"method": "r²SCAN", "program": "dft", "energy_above_hull_meV_per_atom": 2, "magnetic_order": "none"}, "notes_on_the_results": {"notes": ["Holes, whose edge lies at Γ: 13.0 mₑ along b, 14.2 at 12° from c and 59 at 12° from the normal to the bc plane, with a harmonic mean of 18.3. Their density-of-states mass, with all bands and valleys, is 11.0 mₑ. At the edge's own wavevector, the next band lies 0.09 eV lower. Among the states within 0.1 eV of the edge, that vertical distance falls to zero.", "The remaining notes are on the crystal's structure and ground state.", "The crystal's relaxation moved far from the starting structure."], "on_the_method": {"known_error": "We have no test on bands as narrow as its electrons' and holes', whose masses depend strongly on the functional, and whose real carriers often hop as small polarons."}}, "run_times": {"this_property": ["r²SCAN single point with band energies, 4 runs (48 atoms, 18 k-points): from 40 s (bands at 134 k-points) to 4.3 min (bands at 320 k-points) on 16 vCPUs, summing to 8.9 min.", "BoltzTraP2, band interpolation and Boltzmann transport (48 atoms, 30 bands, 129 irreducible k-points): 7 s on 4 vCPUs (AMD EPYC).", "Together these used 2.4 vCPU-hours."]}}